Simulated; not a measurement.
{"property": "hyperfine couplings of a paramagnetic defect, as ESR and ENDOR would see them", "host": "wurtzite GaN", "formula": "GaN", "defect": "Li on a site of Ga next to Mn on a site of Ga", "symbol": "Li_Ga–Mn_Ga", "charge": 0, "spin_S": "1", "method": "Every coupling is calculated by DFT, and not measured, in the plane-wave PAW program VASP 6.6.1 (a patched build), with the tensors as in Szász, Hornos, Marsman and Gali (Phys. Rev. B 88, 075202). Each is under its method's name: the screened hybrid HSE06; DD-PBE0, an unscreened hybrid with a share of 1/ε∞ = 0.184 of exact exchange (with ε∞ from r²SCAN in our DFT code); the meta-GGA r²SCAN; or the GGA PBEsol. With less exact exchange a trapped carrier tends to spread further. The cell has 156 sites, on r²SCAN's lattice from our DFT code, with the Γ point alone, a cutoff of 435 eV and the PAW files Ga_d_GW, Li_sv_GW, Mn_pv and N. The starting structure and the spin came from an earlier search over sites, shapes and spins, in r²SCAN and HSE06 in our DFT code. HSE06 relaxed it at that spin, aiming at forces under 0.05 eV/Å. Each method was then made self-consistent at that one structure and spin, from HSE06's orbitals. To show the one k-point's error, which is probably smaller in the hybrids, PBEsol was also run on a 2×2×2 Monkhorst–Pack mesh. The contact term includes VASP's perturbative term for the core's polarisation at Mn and N, which VASP finds with a GGA's potential in every method. It leaves out the frozen core's polarisation at Ga. No zero-field splitting is given, since this method can't give one for spins on heavier atoms or on separate anions. The calculation is scalar-relativistic, with no spin–orbit coupling, and so has no g shift and no orbital term. It has no vibrations either. Nuclear spins, moments and abundances are from EasySpin's table, after Stone (IAEA INDC(NDS)-0658 and 0650).", "lab_check": "For transition-metal guests' own nuclei, the method missed its check against 28 measured couplings: HSE06's median error in a coupling's size was 39%, with 8 within 30%. DD-PBE0's was 39%, r²SCAN's 51% and PBEsol's 48%. Even the 16 d³ and d⁵ ions of V to Fe, which have little orbital moment, were all too small in size in HSE06, by 30 to 57%. The 5 d⁷ and d⁸ ions of Co, Ni and Cu, whose orbital term is left out, were all too large, by 15 to 216%. For nuclei other than transition-metal guests' own, the method passed its check against 73 measured couplings of 45 centres: HSE06's median error in a coupling's size was 7%, with 65 within 30%. DD-PBE0's was 7%, r²SCAN's 10% and PBEsol's 19%. HSE06's median error in 16 measured quadrupole couplings' sizes was 8%, and 58 of 71 centres had the point group of their source's model. Signs weren't checked, and many of the measured values were read from abstracts or from others' tables. Another 8 measured centres have no finished calculation.", "known_error": "In tests in HSE06 on a few centres, the largest coupling of the atom with the most spin changed by up to 7% in a cell twice as large (5 centres, in SiC, AlN, Si₃N₄ and HfO₂), by up to 3% with a higher cutoff and finer grids (9 centres), and by under 1% when relaxed further (10). In the first two of those tests, weaker couplings changed by up to 11% and 6%. All of those were at the Γ point. For five more centres in smaller cells of InGaZnO₄, In₂O₃ and ZnO, three of them at a mean-value point, the higher cutoff and finer grids changed none by over 4%. In narrower gaps the spin reaches further, and the errors are larger: for Se⁺ in Si, in PBEsol, 512 sites on a mesh changed the nearest Si's coupling by about 20%, and a weaker one by over a factor of two. Each PAW file was tested on a few small radicals or free ions, against all-electron X2C in PySCF in the same functional, with the coupling's operator by our own code. Each isotope below has VASP's error in a for the worst test with s-like spin, and for the worst with pure p or d spin, whose a comes from polarisation alone, where there was such a test. Those errors are percentages of the all-electron HSE06 value, and a positive one lies on the side away from zero. With p or d spin, much of r²SCAN's and PBEsol's difference from HSE06 in a is this error in the core's treatment, so b and the atoms' spins compare the functionals more fairly. The field gradients weren't tested in that way. Quadrupole couplings of B, Zn, Ga, Ge and In may be somewhat off. Searching 61 defects again, with three times the random moves, found a lower state at 7 of their 183 stable charges (4%).", "definitions": "Couplings are for H = S·A·I, with the state's whole spin S, and include the sign of the isotope's magnetic moment. The isotropic part a is the contact term. The axial part b is half of the dipolar principal value of largest size, so an axial tensor has a + 2b along its axis and a − b across it. At g = 2, 28.0 MHz splits a line by 1 mT. Vzz is the electric field gradient's principal value of largest size, and η is |Vxx − Vyy|/|Vzz|. In the methods other than HSE06, b and Vzz are from the principal values whose axes lie nearest to HSE06's. An atom's spin is the net spin, in electrons, of all the space that is nearer to it than to any other atom, so a vacancy's is shared among its neighbours. The parts by angular momentum are those within its PAW sphere, which misses much of a diffuse orbital and can take in some of a neighbour's. Places are in Å from the defect's middle. They and the axes are in the Cartesian frame of the primitive cell below. A small v is a vacancy.", "notes": ["Spin lies in the d shell of Mn. Except in high-spin d⁵ and octahedral d³, the missing orbital term can change its couplings by up to a factor of three, or even their sign.", "The quadrupole coupling of Li may be somewhat too large. "], "structure_in_HSE06": {"in_words": "One Li lies on a 4-fold site of Ga, with 4 N at 1.98 to 2.27 Å. One Mn lies on a 4-fold site of Ga, with 4 N at 1.71 to 1.84 Å. Those two atoms are 3.24 Å apart.", "atoms_as_element_x_y_z_spin": ["Li 0.00 -0.97 1.30 0.00", "Mn 0.00 0.97 -1.30 2.19", "N 0.00 1.12 0.40 -0.08", "N 0.00 -0.76 -1.90 -0.07", "N 1.49 1.85 -1.92 -0.05", "N -1.50 1.85 -1.92 -0.05", "N 1.66 -1.83 0.63 0.00", "N -1.67 -1.83 0.63 0.00", "N 0.00 -0.86 3.30 0.00"]}, "spin_on_all_atoms_by_element": {"HSE06": {"Ga": 0.09, "Li": 0.0, "Mn": 2.19, "N": -0.29}, "DD-PBE0": {"Ga": 0.1, "Li": 0.0, "Mn": 2.05, "N": -0.15}, "r²SCAN": {"Ga": 0.11, "Li": 0.0, "Mn": 1.95, "N": -0.06}, "PBEsol": {"Ga": 0.12, "Li": 0.0, "Mn": 1.75, "N": 0.12}, "PBEsol on the mesh": {"Ga": 0.12, "Li": 0.0, "Mn": 1.74, "N": 0.14}}, "isotopes": {"⁵⁵Mn": {"I": "5/2", "γ/2π_MHz/T": 10.529, "Q_barn": 0.33, "natural_abundance_percent": 100.0, "tests_on_radicals": {"with pure d spin": {"all_electron_a_in_HSE06_MHz": -291, "VASP's_error_percent": {"HSE06": -9, "r²SCAN": 13, "PBEsol": 0}}}}, "⁷Li": {"I": "3/2", "γ/2π_MHz/T": 16.548, "Q_barn": -0.04, "natural_abundance_percent": 92.41, "tests_on_radicals": {"with s-like spin": {"all_electron_a_in_HSE06_MHz": 385, "VASP's_error_percent": {"HSE06": -5, "r²SCAN": -7, "PBEsol": -4}}}}, "⁶⁹Ga": {"I": "3/2", "γ/2π_MHz/T": 10.248, "Q_barn": 0.171, "natural_abundance_percent": 60.108, "tests_on_radicals": {"with s-like spin": {"all_electron_a_in_HSE06_MHz": 1783, "VASP's_error_percent": {"HSE06": -1, "r²SCAN": -3, "PBEsol": 0}}, "with pure p spin": {"all_electron_a_in_HSE06_MHz": -310, "VASP's_error_percent": {"HSE06": 22, "r²SCAN": 31, "PBEsol": 5}}, "VASP's_error_in_b_in_HSE06_percent": -2}}, "¹⁴N": {"I": "1", "γ/2π_MHz/T": 3.078, "Q_barn": 0.02044, "natural_abundance_percent": 99.632, "tests_on_radicals": {"with s-like spin": {"all_electron_a_in_HSE06_MHz": 127, "VASP's_error_percent": {"HSE06": 2, "r²SCAN": 13, "PBEsol": 5}}, "with pure p spin": {"all_electron_a_in_HSE06_MHz": 26.2, "VASP's_error_percent": {"HSE06": 6, "r²SCAN": 67, "PBEsol": 22}}, "VASP's_error_in_b_in_HSE06_percent": 3}}}, "about_the_shells": "No symmetry was imposed on the runs. The approximate point group has those of the crystal's operations that keep the nearby atoms within 0.07 Å (0.2 Å in a flexible network, if its bonds match), and the main spins and their couplings within 15%, in HSE06 or on a mesh if one was run. Spins and tensors are averaged over it, since the supercell and its k-point often have less symmetry than the defect. Where they split like nuclei by more than that, the group found is too low. A shell is the nuclei of one element that lie about as far from the defect's middle and whose principal values match within about 5% of the largest, by symmetry or by chance. Its values are their mean, and its place, neighbours and axis are those of one of them. Only the defect's own atoms, those with the most spin and the most strongly coupled are given, and none that lies nearly as close to the defect's image in the next cell. The values are for one frozen structure, whose spin can be gathered on fewer atoms than ESR finds. A real centre that hops or tunnels between like distortions shows their average, and one on another of the host's sites may differ.", "approximate_point_group": "Cs", "shells": [{"nucleus": "⁵⁵Mn", "count": 1, "role": "the defect's own and the one with the most spin in HSE06", "place_Å": "0.00 0.97 -1.30", "neighbours": "4 N at 1.71 to 1.84 Å", "spin_on_each_atom": {"HSE06": 2.192, "DD-PBE0": 2.05, "r²SCAN": 1.947, "PBEsol": 1.754, "PBEsol on the mesh": 1.742}, "spin_in_its_sphere_in_HSE06": {"s": 0.015, "p": -0.003, "d": 2.15}, "isotropic_a_MHz": {"HSE06": -77.2, "DD-PBE0": -81.7, "r²SCAN": -60.7, "PBEsol": -84.2, "PBEsol on the mesh": -83.9}, "core's_part_of_a_in_HSE06_MHz": -269, "axial_b_MHz": {"HSE06": -25.7, "DD-PBE0": -25.2, "r²SCAN": -22.7, "PBEsol": -23.3, "PBEsol on the mesh": -23.6}, "principal_values_in_HSE06_MHz": [-129, -75.1, -27.8], "quadrupole_coupling_eQVzz/h_MHz": {"HSE06": 18.0, "DD-PBE0": 16.9, "r²SCAN": 15.3, "PBEsol": 14.1, "PBEsol on the mesh": 14.5}, "η_in_HSE06": 0.9}, {"nucleus": "⁷Li", "count": 1, "role": "the defect's own", "place_Å": "0.00 -0.97 1.30", "from_the_nearest_atom_with_the_most_spin_Å": 3.24, "neighbours": "4 N at 1.98 to 2.27 Å", "spin_on_each_atom": {"HSE06": 0.003, "DD-PBE0": 0.003, "r²SCAN": 0.003, "PBEsol": 0.004, "PBEsol on the mesh": 0.004}, "isotropic_a_MHz": {"HSE06": 0.82, "DD-PBE0": 0.72, "PBEsol": 0.46, "PBEsol on the mesh": 0.45}, "axial_b_MHz": {"HSE06": 0.9, "DD-PBE0": 0.89, "r²SCAN": 0.88, "PBEsol": 0.85, "PBEsol on the mesh": 0.84}, "principal_values_in_HSE06_MHz": [2.62, -0.14, -0.01], "axis_of_b_in_HSE06": "0.00 -0.59 0.81", "quadrupole_coupling_eQVzz/h_MHz": {"HSE06": -0.26, "DD-PBE0": -0.26, "r²SCAN": -0.27, "PBEsol": -0.25, "PBEsol on the mesh": -0.25}, "η_in_HSE06": 0.13}, {"nucleus": "⁶⁹Ga", "count": 2, "place_Å": "1.63 1.90 1.27", "from_the_nearest_atom_with_the_most_spin_Å": 3.18, "neighbours": "4 N at 1.92 to 2.00 Å", "spin_on_each_atom": {"HSE06": 0.01, "DD-PBE0": 0.011, "r²SCAN": 0.012, "PBEsol": 0.013, "PBEsol on the mesh": 0.013}, "spin_in_its_sphere_in_HSE06": {"s": 0.004, "p": 0.007}, "isotropic_a_MHz": {"HSE06": 35.1, "DD-PBE0": 32.5, "r²SCAN": 36.5, "PBEsol": 33.5, "PBEsol on the mesh": 32.8}, "axial_b_MHz": {"HSE06": 2.07, "DD-PBE0": 2.34, "r²SCAN": 2.55, "PBEsol": 3.02, "PBEsol on the mesh": 2.97}, "principal_values_in_HSE06_MHz": [39.3, 33.2, 32.9], "axis_of_b_in_HSE06": "0.73 0.42 0.54", "quadrupole_coupling_eQVzz/h_MHz": {"HSE06": 25.6, "DD-PBE0": 25.5, "r²SCAN": 24.4, "PBEsol": 24.5, "PBEsol on the mesh": 24.6}, "η_in_HSE06": 0.21}, {"nucleus": "⁶⁹Ga", "count": 2, "place_Å": "1.57 3.76 -1.29", "from_the_nearest_atom_with_the_most_spin_Å": 3.2, "neighbours": "4 N at 1.93 to 2.01 Å", "spin_on_each_atom": {"HSE06": 0.008, "DD-PBE0": 0.009, "r²SCAN": 0.009, "PBEsol": 0.01, "PBEsol on the mesh": 0.01}, "spin_in_its_sphere_in_HSE06": {"s": 0.003, "p": 0.006}, "isotropic_a_MHz": {"HSE06": 27.1, "DD-PBE0": 25.7, "r²SCAN": 28.6, "PBEsol": 28.8, "PBEsol on the mesh": 29.1}, "axial_b_MHz": {"HSE06": 1.96, "DD-PBE0": 2.09, "r²SCAN": 2.22, "PBEsol": 2.54, "PBEsol on the mesh": 2.52}, "principal_values_in_HSE06_MHz": [31.0, 25.3, 24.9], "axis_of_b_in_HSE06": "0.14 0.93 0.34", "quadrupole_coupling_eQVzz/h_MHz": {"HSE06": 20.1, "DD-PBE0": 19.9, "r²SCAN": 19.2, "PBEsol": 19.0, "PBEsol on the mesh": 18.9}, "η_in_HSE06": 0.2}, {"nucleus": "⁶⁹Ga", "count": 2, "place_Å": "-3.20 0.93 -1.29", "from_the_nearest_atom_with_the_most_spin_Å": 3.19, "neighbours": "4 N at 1.92 to 2.03 Å", "spin_on_each_atom": {"HSE06": 0.008, "DD-PBE0": 0.008, "r²SCAN": 0.009, "PBEsol": 0.01, "PBEsol on the mesh": 0.01}, "spin_in_its_sphere_in_HSE06": {"s": 0.003, "p": 0.006}, "isotropic_a_MHz": {"HSE06": 26.4, "DD-PBE0": 25.3, "r²SCAN": 28.7, "PBEsol": 29.5, "PBEsol on the mesh": 29.0}, "axial_b_MHz": {"HSE06": 1.88, "DD-PBE0": 2.05, "r²SCAN": 2.24, "PBEsol": 2.55, "PBEsol on the mesh": 2.57}, "principal_values_in_HSE06_MHz": [30.1, 24.6, 24.3], "axis_of_b_in_HSE06": "0.90 0.34 -0.28", "quadrupole_coupling_eQVzz/h_MHz": {"HSE06": 23.7, "DD-PBE0": 23.5, "r²SCAN": 22.6, "PBEsol": 22.3, "PBEsol on the mesh": 22.3}, "η_in_HSE06": 0.27}, {"nucleus": "⁶⁹Ga", "count": 2, "place_Å": "1.62 -1.79 -1.24", "from_the_nearest_atom_with_the_most_spin_Å": 3.21, "neighbours": "4 N at 1.87 to 2.04 Å", "spin_on_each_atom": {"HSE06": 0.007, "DD-PBE0": 0.007, "r²SCAN": 0.008, "PBEsol": 0.009, "PBEsol on the mesh": 0.009}, "spin_in_its_sphere_in_HSE06": {"s": 0.003, "p": 0.006}, "isotropic_a_MHz": {"HSE06": 23.7, "DD-PBE0": 22.1, "r²SCAN": 24.8, "PBEsol": 23.7, "PBEsol on the mesh": 22.6}, "axial_b_MHz": {"HSE06": 1.71, "DD-PBE0": 1.83, "r²SCAN": 1.96, "PBEsol": 2.18, "PBEsol on the mesh": 2.22}, "principal_values_in_HSE06_MHz": [27.1, 22.1, 21.8], "axis_of_b_in_HSE06": "0.71 -0.62 0.33", "quadrupole_coupling_eQVzz/h_MHz": {"HSE06": -28.9, "DD-PBE0": -28.6, "r²SCAN": -27.7, "PBEsol": -27.4, "PBEsol on the mesh": -27.3}, "η_in_HSE06": 0.88}, {"nucleus": "⁶⁹Ga", "count": 1, "place_Å": "0.00 -0.85 -3.92", "from_the_nearest_atom_with_the_most_spin_Å": 3.19, "neighbours": "4 N at 1.93 to 2.02 Å", "spin_on_each_atom": {"HSE06": 0.006, "DD-PBE0": 0.006, "r²SCAN": 0.007, "PBEsol": 0.007, "PBEsol on the mesh": 0.007}, "spin_in_its_sphere_in_HSE06": {"s": 0.003, "p": 0.004, "d": -0.001}, "isotropic_a_MHz": {"HSE06": 24.2, "DD-PBE0": 22.7, "r²SCAN": 25.8, "PBEsol": 24.1, "PBEsol on the mesh": 21.7}, "axial_b_MHz": {"HSE06": 1.28, "DD-PBE0": 1.35, "r²SCAN": 1.46, "PBEsol": 1.6, "PBEsol on the mesh": 1.69}, "principal_values_in_HSE06_MHz": [26.7, 22.9, 22.9], "axis_of_b_in_HSE06": "0.00 0.26 0.97", "quadrupole_coupling_eQVzz/h_MHz": {"HSE06": 20.9, "DD-PBE0": 20.7, "r²SCAN": 20.1, "PBEsol": 19.7, "PBEsol on the mesh": 19.8}, "η_in_HSE06": 0.02}, {"nucleus": "¹⁴N", "count": 1, "place_Å": "0.00 1.12 0.40", "from_the_nearest_atom_with_the_most_spin_Å": 1.71, "neighbours": "1 Mn at 1.71 Å, 2 Ga at 2.00 Å and 1 Li at 2.27 Å", "spin_on_each_atom": {"HSE06": -0.079, "DD-PBE0": -0.035, "r²SCAN": -0.009, "PBEsol": 0.041, "PBEsol on the mesh": 0.041}, "spin_in_its_sphere_in_HSE06": {"s": -0.004, "p": -0.072}, "isotropic_a_MHz": {"HSE06": -3.67, "DD-PBE0": -2.68, "r²SCAN": -1.36, "PBEsol": -1.14, "PBEsol on the mesh": -1.18}, "core's_part_of_a_in_HSE06_MHz": 2.5, "axial_b_MHz": {"HSE06": -2.23, "DD-PBE0": -1.98, "r²SCAN": -1.79, "PBEsol": -1.48, "PBEsol on the mesh": -1.51}, "principal_values_in_HSE06_MHz": [-8.13, -2.32, -0.57], "axis_of_b_in_HSE06": "0.00 -0.02 1.00", "quadrupole_coupling_eQVzz/h_MHz": {"HSE06": 1.17, "DD-PBE0": 1.04, "r²SCAN": 0.98, "PBEsol": 0.62, "PBEsol on the mesh": 0.63}, "η_in_HSE06": 0.61}], "agreement_between_methods": {"about": "Each is against HSE06. The overlap is 1 − Σ|s − s′|/Σ(|s| + |s′|) over all atoms, and is 1 where their spins are the same. The counts and the mean are over the shells above that have a principal value of 5 MHz or more in HSE06, and the mean is of the changes' sizes, in the principal value whose axis lies nearest to that of HSE06's largest.", "DD-PBE0": {"overlap_of_the_atoms'_spins": 0.94, "shells_with_the_same_sign_of_a": "7 of 7", "same_strongest_shell": true, "mean_change_in_the_largest_principal_value_percent": 6}, "r²SCAN": {"overlap_of_the_atoms'_spins": 0.9, "shells_with_the_same_sign_of_a": "7 of 7", "same_strongest_shell": true, "mean_change_in_the_largest_principal_value_percent": 13}, "PBEsol": {"overlap_of_the_atoms'_spins": 0.81, "shells_with_the_same_sign_of_a": "7 of 7", "same_strongest_shell": true, "mean_change_in_the_largest_principal_value_percent": 12}}, "host_crystal": {"space_group": "P6_3mc", "primitive_cell_Å": ["3.1839 0.0000 0.0000", "-1.5920 2.7574 0.0000", "0.0000 0.0000 5.1846"], "supercell_matrix": [[3, -1, 1], [-2, -3, 2], [1, -2, -2]], "nearest_image_Å": 12.6}, "run_times": ["a rough start in PBEsol or PBEsol+U, an HSE06 relaxation, and the couplings in HSE06 and then in the three other methods, and in PBEsol on a mesh, in VASP (156 atoms): 10,172 s on 32 vCPUs (Intel Xeon)."]}